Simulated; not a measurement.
{"formula": "CsLuS2", "space_group": "R-3m", "property": "Raman spectrum", "method": {"name": "harmonic modes at Γ, from force constants by displacements in r²SCAN+rVV10, and Born charges and Raman tensors by perturbation theory in r²SCAN, with Placzek's formula for a powder's areas at 532 nm and 300 K, off resonance", "program": "The DFT code, with our own scripts for the modes, their symmetries and their areas", "known_error": "In our tests on 40 insulators, half of 110 measured Raman lines were met within 1.4%, and nine in ten within 7%; the line of largest area was the one that is measured strongest in 8 of 10 crystals (whose spectra we took from memory), and no efficiency was set against a measured one."}, "notes": ["Strongest means of largest area. Widths aren't calculated, and a narrow line may stand taller.", "Only a few kinds of bond are examined in naming a mode's motion, so it may also stretch others.", "The remaining notes are on the crystal's structure and ground state.", "The gap in r²SCAN+rVV10 is typically 20 to 30% too narrow, by our tests."], "values": {"lines_allowed_by_symmetry": 2, "strongest_line_cm-1": 219, "strongest_line_percent_of_area": 86, "strongest_line_efficiency_1e-9_per_cm_per_sr": 98, "total_efficiency_1e-9_per_cm_per_sr": 110, "lines": [{"frequency_cm-1": 219, "symmetry": "Eg", "area_percent_of_strongest": 100, "kinetic_energy_and_motion": "S 100%; stretches Lu–S"}, {"frequency_cm-1": 289, "symmetry": "A1g", "area_percent_of_strongest": 17, "kinetic_energy_and_motion": "S 100%"}], "optical_modes_by_where_symmetry_allows_them": {"Raman": "A1g + Eg", "infrared": "2A2u + 2Eu"}, "mean_electronic_permittivity": 4.77}, "structure": {"cell": {"a": 3.97, "c": 23.994}, "sites": [["Cs", "3a", 0, 0, 0], ["Lu", "3b", 0, 0, 0.5], ["S", "6c", 0, 0, 0.2267]], "relaxed_in": "r²SCAN+rVV10", "starting_structure": "a calculated one from the Materials Project"}, "ground_state": {"method": "r²SCAN+rVV10", "program": "dft", "energy_above_hull_meV_per_atom": 0, "magnetic_order": "none"}, "notes_on_the_results": {"notes": ["A separate calculation of its harmonic spectrum, by frozen waves, found no imaginary mode at its own wavevectors."]}, "run_times": {"this_property": ["r²SCAN+rVV10 finite-difference Γ-point phonons with their ground state (4 atoms, 100 k-points): 16 s on 4 vCPUs (AMD EPYC).", "r²SCAN DFPT permittivity and Born charges with their ground state (4 atoms, 100 k-points, further k-points of its own for the field's response): 18 s on 4 vCPUs (AMD EPYC).", "r²SCAN DFPT Raman tensors and χ⁽²⁾ with their ground state (4 atoms, 4×4×4 k-mesh, 7×7×7 k-mesh for the density and further k-points of its own for the field's response): 75 s on 16 vCPUs (Intel Xeon).", "Together these used 22 vCPU-minutes."]}}